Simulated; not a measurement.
{"formula": "AcAlWO6", "space_group": "P-31c", "property": "band gap", "method": {"name": "HSE06, without phonons or spin–orbit coupling, but for the values that name the coupling", "program": "dft"}, "notes": ["The change that spin–orbit coupling makes to the gap is from HSE06 made self-consistent with it."], "values": {"band_gap_eV": 4.49, "gap_type": "direct", "valence_top_at": "Γ", "conduction_bottom_at": "Γ", "least_direct_gap_eV": 4.49, "band_gap_with_spin_orbit_eV": 4.36, "least_direct_gap_with_spin_orbit_eV": 4.36}, "structure": {"cell": {"a": 5.095, "c": 10.693}, "sites": [["Al", "2c", "1/3", "2/3", 0.25], ["Ac", "2b", 0, 0, 0], ["W", "2d", "2/3", "1/3", 0.25], ["O", "12i", 0.0018, 0.3879, 0.1493]], "relaxed_in": "r²SCAN", "starting_structure": "a calculated one from the Alexandria database"}, "ground_state": {"method": "r²SCAN", "program": "dft", "energy_above_hull_meV_per_atom": 42, "band_gap_eV": 3.43, "band_gap_with_spin_orbit_eV": 3.31, "magnetic_order": "none"}, "notes_on_the_results": {"on_the_method": {"known_error": "In our tests on 35 oxides of early transition metals to which it gave over 4 eV, HSE06's gap was always wider than the measured one, mostly an edge of absorption, by 1.0 eV on average."}}, "run_times": {"this_property": ["HSE06 single point with band energies (18 atoms, 32 k-points, bands at 1 k-point): 43 s on 16 vCPUs (Intel Xeon).", "HSE06 single point (18 atoms, 32 k-points): 21 s on 16 vCPUs (Intel Xeon).", "HSE06+SOC single point (18 atoms, 32 k-points): 8.5 min on 32 vCPUs (Intel Xeon).", "Together these used 4.8 vCPU-hours."]}}